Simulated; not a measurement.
{"material": "amorphous SiO₂/largely crystalline HfO₂ with an oxide layer of 75% Mo and 25% La", "family": "dipole layers between amorphous silica and largely crystalline hafnia", "design": {"dopant": "Mo", "codopant": "La", "share": 25}, "added_cations_1e14_per_cm2": {"La": 1.81, "Mo": 5.44}, "method": "Learned potentials made this structure. NEP89 quenched the two films, and PET-MAD relaxed them, and then, with every mass set to 25 u, melted the middle of the stack at 5000 K, held it at 3200 K for 4.5 ps, cooled it to 1400 K in 9 ps and then to 100 K, and relaxed it. r²SCAN at 500 eV (PAW, Γ point, dipole correction) then relaxed it for up to 12 steps, towards 0.12 eV/Å. Atoms tagged 0 stayed where the potentials put them, and those tagged 2 moved as one body. The undoped stacks' and crystalline oxides' values were calculated beforehand in the DFT code, with the same PAW files. A threshold shift is the vacuum step of a blank, which is the same stack with a layer of HfO₂, less this stack's.", "check_against_measurements": "This method missed its check: for six elements, differences between mean shifts were 0.32 V off, where 0.25 was allowed and predicting no change gives 0.44. That supports a large change's direction, and not its size. The other quantities are unchecked. No measured shift was compared for Mo.", "limits": "There is no silicon channel, gate metal or fixed charge, and the layer was put at the interface by hand. The potentials have no explicit long-range electrostatics. PET-MAD's energies favour large dipoles more than r²SCAN's do, so it probably exaggerates differences between layers. The slab's free faces can set its gap. The melt's height is fixed by an assumed volume for each oxide, which the added thickness mostly repeats.", "note": "This is one small glass. Its step scatters from glass to glass by 0.6 to 1.2 V, depending on the layer, so only the mean of many is a prediction. A state's shares are as the DFT code divides it among the atoms, and another division would give other shares.", "zero_of_the_shifts": "The blank only adds HfO₂ to HfO₂, which should shift nothing, yet its vacuum step lies 0.26 ± 0.05 V from that of the stack with no layer, for an unknown cause. So the zero of these shifts is unsure by about that much, and those from the blank were mostly more negative than the measured ones.", "threshold_shift_of_all_cells_V": {"mean": -0.326, "standard_error": 0.084, "cells": 125, "mean_from_the_stack_with_no_layer": -0.053}, "r2SCAN": {"vacuum_step_hafnia_less_silica_eV": -0.868, "slab_gap_eV": 2.299, "highest_filled_state_shares": {"O": 0.95, "Si": 0.0, "Hf": 0.04, "La": 0.0, "Mo": 0.0}, "lowest_empty_state_shares": {"O": 0.36, "Si": 0.0, "Hf": 0.02, "La": 0.01, "Mo": 0.62}, "threshold_shift_V": -0.361, "largest_force_left_eV_per_angstrom": 0.469, "dopants": {"La": {"effective_coordination_number": 6.39, "oxygen_bond_angstrom": 2.472, "share_of_its_oxygens_on_Si": 0.07, "share_of_its_oxygens_on_Hf": 0.53}, "Mo": {"effective_coordination_number": 3.76, "oxygen_bond_angstrom": 1.782, "share_of_its_oxygens_on_Si": 0.09, "share_of_its_oxygens_on_Hf": 0.43}}, "Si_O_Si_bridges": 47, "oxygens_on_one_Si": 3, "O_O_bonds": 0}, "structure_from_the_learned_potentials": {"cell_angstrom": [10.5, 10.5, 31.0], "elements": "O Si O O Si Si O O O O O Si O Si O Si O O Si O O O O Si Si O Si O Si O Si O O O Si Si O O Si O O O Si O Si O Si Si Si O O O Si Si O O O Si O O O O O O O Si O O O O O O O O O Hf Hf O O O O O O O O Hf O O O O O O O Hf O O O O O O Hf Hf O O O O Hf O Hf Hf O O O Hf Hf O O O O Hf O O O Hf O Hf O O O Hf Hf Hf O Hf O Hf O Hf Hf Hf Hf O O Hf O La O O O Mo O O La O O O O O O O Mo Mo O O Mo O Mo O O Mo O O O", "tags": "10000011001001100010110110111100101010111001000100110000111000100000101021221112222212211222121221111221111112211112122111212222222222111122111111111111111111111111111111111", "positions_angstrom": [[8.316, 9.521, 9.863], [5.124, 1.172, 6.474], [5.323, 3.706, 8.812], [8.865, 1.651, 6.177], [7.66, 2.62, 6.696], [10.136, 1.412, 7.147], [9.5, 1.469, 10.741], [3.442, 0.397, 10.703], [8.237, 4.099, 6.443], [4.528, 6.225, 8.818], [2.746, 9.33, 12.748], [8.641, 9.618, 8.304], [7.549, 8.554, 5.452], [2.951, 0.368, 12.254], [3.03, 4.781, 13.036], [0.167, 6.698, 8.838], [8.772, 8.165, 7.602], [3.753, 8.69, 9.279], [2.76, 9.892, 9.616], [9.89, 0.076, 8.025], [9.457, 4.048, 10.319], [4.441, 1.015, 12.814], [0.75, 8.021, 8.042], [9.602, 7.231, 11.789], [1.849, 8.286, 11.834], [2.434, 0.303, 8.338], [7.252, 8.819, 10.847], [8.183, 8.019, 11.9], [2.62, 5.317, 11.565], [3.368, 4.581, 10.305], [5.025, 7.752, 8.862], [9.002, 6.321, 5.633], [6.024, 1.827, 10.58], [10.246, 2.674, 8.176], [0.227, 1.772, 11.944], [6.013, 2.256, 9.009], [0.392, 7.95, 12.498], [3.163, 4.462, 7.415], [10.155, 2.659, 9.798], [2.757, 6.974, 11.538], [6.391, 9.94, 11.68], [3.552, 1.296, 6.094], [1.809, 5.321, 7.112], [1.662, 1.216, 12.629], [9.44, 5.14, 6.662], [1.423, 5.681, 8.665], [2.34, 0.419, 6.728], [10.111, 4.495, 11.75], [8.935, 7.883, 5.993], [7.305, 10.165, 7.579], [1.563, 9.179, 10.47], [10.246, 3.194, 12.723], [4.047, 4.688, 8.807], [1.264, 8.144, 6.493], [5.156, 1.198, 8.112], [0.493, 4.634, 6.392], [6.194, 7.936, 9.994], [5.904, 0.943, 11.909], [1.077, 2.488, 10.588], [9.471, 5.82, 8.139], [0.996, 1.225, 6.322], [10.416, 8.448, 5.589], [9.28, 5.747, 12.376], [2.024, 6.709, 6.246], [6.22, 2.295, 5.984], [6.49, 9.203, 6.531], [7.465, 2.416, 8.3], [5.609, 8.139, 7.387], [10.063, 7.159, 10.233], [2.268, 9.375, 6.205], [1.034, 5.144, 11.426], [5.518, 10.246, 5.796], [4.413, 4.977, 25.498], [0.271, 1.372, 21.844], [6.898, 10.226, 23.73], [8.373, 3.226, 25.117], [9.341, 6.708, 21.412], [2.723, 3.206, 19.914], [8.498, 8.248, 17.212], [1.648, 3.223, 23.731], [4.416, 8.475, 25.494], [6.895, 3.227, 23.735], [9.62, 3.234, 23.53], [4.416, 1.476, 25.495], [2.989, 1.487, 21.688], [5.783, 4.977, 24.025], [4.373, 10.228, 23.538], [3.207, 1.997, 15.095], [6.725, 1.603, 13.195], [1.648, 6.723, 23.734], [1.973, 1.471, 25.545], [9.668, 1.478, 25.483], [5.434, 10.008, 19.87], [0.534, 4.973, 24.016], [0.137, 0.05, 16.295], [7.227, 8.477, 25.546], [1.972, 4.97, 25.546], [0.285, 8.491, 21.805], [2.863, 6.818, 19.582], [5.464, 1.486, 21.803], [1.527, 8.505, 20.168], [0.538, 8.472, 24.014], [4.369, 6.728, 23.539], [3.851, 5.901, 16.965], [5.525, 8.417, 21.907], [5.323, 6.778, 19.862], [6.728, 8.443, 20.237], [8.217, 5.017, 21.694], [4.086, 6.714, 21.496], [0.538, 1.472, 24.014], [7.228, 1.475, 25.545], [8.002, 9.917, 14.727], [8.257, 1.399, 21.348], [9.55, 9.704, 18.009], [1.575, 1.525, 20.231], [1.973, 8.474, 25.545], [8.106, 9.832, 19.477], [6.897, 6.726, 23.735], [1.65, 10.223, 23.728], [9.281, 3.221, 21.386], [5.417, 3.437, 19.838], [5.755, 1.269, 15.962], [9.666, 4.978, 25.491], [9.335, 10.224, 21.412], [9.668, 8.474, 25.486], [8.374, 6.724, 25.118], [4.368, 3.231, 23.54], [9.621, 6.727, 23.529], [7.226, 4.976, 25.548], [3.118, 3.222, 25.124], [8.374, 10.224, 25.115], [5.785, 1.475, 24.023], [9.624, 10.226, 23.529], [3.12, 10.222, 25.121], [2.619, 10.236, 19.931], [4.184, 3.209, 21.399], [2.975, 8.42, 21.617], [1.475, 4.845, 20.228], [3.12, 6.722, 25.124], [5.786, 8.476, 24.023], [4.143, 10.265, 21.402], [8.04, 3.456, 19.771], [5.124, 3.738, 14.844], [6.788, 4.968, 20.158], [8.209, 8.512, 21.682], [6.778, 1.534, 19.493], [9.136, 1.348, 17.94], [3.382, 8.53, 17.62], [7.081, 6.388, 15.531], [7.414, 6.663, 17.145], [0.604, 3.123, 15.882], [5.972, 7.816, 17.745], [2.581, 4.449, 15.172], [1.368, 5.108, 18.073], [8.8, 1.967, 15.371], [5.518, 5.042, 21.872], [6.725, 5.256, 18.003], [0.122, 10.138, 19.764], [2.958, 5.042, 21.612], [0.277, 6.632, 19.938], [4.198, 7.15, 18.126], [8.363, 0.923, 14.077], [1.371, 1.674, 18.072], [0.985, 6.43, 15.829], [4.905, 2.035, 14.692], [7.924, 6.776, 19.837], [0.392, 6.451, 17.456], [9.777, 0.688, 13.008], [0.619, 8.231, 18.035], [0.097, 1.74, 16.874], [0.243, 4.979, 21.888], [0.231, 3.222, 20.012], [9.248, 5.79, 17.367]]}, "structure_after_r2SCAN": {"cell_angstrom": [10.5, 10.5, 31.0], "elements": "O Si O O Si Si O O O O O Si O Si O Si O O Si O O O O Si Si O Si O Si O Si O O O Si Si O O Si O O O Si O Si O Si Si Si O O O Si Si O O O Si O O O O O O O Si O O O O O O O O O Hf Hf O O O O O O O O Hf O O O O O O O Hf O O O O O O Hf Hf O O O O Hf O Hf Hf O O O Hf Hf O O O O Hf O O O Hf O Hf O O O Hf Hf Hf O Hf O Hf O Hf Hf Hf Hf O O Hf O La O O O Mo O O La O O O O O O O Mo Mo O O Mo O Mo O O Mo O O O", "tags": "10000011001001100010110110111100101010111001000100110000111000100000101021221112222212211222121221111221111112211112122111212222222222111122111111111111111111111111111111111", "positions_angstrom": [[8.355, 9.48, 9.866], [5.124, 1.172, 6.474], [5.323, 3.706, 8.812], [8.865, 1.651, 6.177], [7.66, 2.62, 6.696], [10.136, 1.412, 7.147], [9.58, 1.498, 10.703], [3.544, 0.399, 10.698], [8.237, 4.099, 6.443], [4.528, 6.225, 8.818], [2.818, 9.346, 12.739], [8.641, 9.618, 8.304], [7.549, 8.554, 5.452], [3.097, 0.383, 12.266], [3.61, 4.972, 12.898], [0.167, 6.698, 8.838], [8.772, 8.165, 7.602], [3.753, 8.69, 9.279], [2.795, 9.922, 9.625], [9.89, 0.076, 8.025], [9.735, 4.117, 10.334], [4.621, 0.972, 12.815], [0.75, 8.021, 8.042], [9.67, 7.193, 11.824], [1.876, 8.337, 11.826], [2.434, 0.303, 8.338], [7.299, 8.734, 10.824], [8.222, 7.938, 11.887], [2.808, 5.383, 11.576], [3.35, 4.575, 10.265], [5.025, 7.752, 8.862], [9.002, 6.321, 5.633], [6.106, 1.795, 10.574], [10.246, 2.674, 8.176], [0.373, 1.72, 11.884], [6.013, 2.256, 9.009], [0.432, 7.977, 12.511], [3.163, 4.462, 7.415], [10.274, 2.672, 9.791], [2.748, 7.033, 11.428], [6.439, 9.85, 11.65], [3.552, 1.296, 6.094], [1.809, 5.321, 7.112], [1.837, 1.284, 12.636], [9.44, 5.14, 6.662], [1.423, 5.681, 8.665], [2.34, 0.419, 6.728], [10.278, 4.46, 11.84], [8.935, 7.883, 5.993], [7.305, 10.165, 7.579], [1.574, 9.27, 10.492], [10.292, 3.075, 12.689], [4.047, 4.688, 8.807], [1.264, 8.144, 6.493], [5.156, 1.198, 8.112], [0.493, 4.634, 6.392], [6.222, 7.888, 9.97], [6.033, 0.868, 11.881], [1.213, 2.393, 10.522], [9.471, 5.82, 8.139], [0.996, 1.225, 6.322], [10.416, 8.448, 5.589], [9.409, 5.707, 12.417], [2.024, 6.709, 6.246], [6.22, 2.295, 5.984], [6.49, 9.203, 6.531], [7.465, 2.416, 8.3], [5.609, 8.139, 7.387], [10.149, 7.105, 10.274], [2.268, 9.375, 6.205], [1.263, 5.022, 11.795], [5.518, 10.246, 5.796], [5.157, 4.944, 24.701], [1.005, 1.366, 21.068], [7.642, 10.192, 22.934], [9.117, 3.193, 24.321], [10.114, 6.657, 20.624], [3.461, 3.165, 19.118], [9.782, 7.891, 16.651], [2.392, 3.189, 22.935], [5.159, 8.441, 24.698], [7.639, 3.194, 22.938], [10.364, 3.201, 22.733], [5.16, 1.442, 24.698], [3.736, 1.468, 20.926], [6.527, 4.944, 23.228], [5.117, 10.195, 22.741], [3.742, 2.041, 15.11], [6.97, 1.421, 13.152], [2.392, 6.689, 22.937], [2.717, 1.437, 24.748], [10.412, 1.445, 24.687], [6.225, 9.946, 19.073], [1.278, 4.94, 23.22], [0.77, 0.189, 15.537], [7.971, 8.444, 24.749], [2.716, 4.937, 24.75], [1.031, 8.457, 21.023], [3.774, 7.141, 18.676], [6.208, 1.454, 20.998], [2.314, 8.543, 19.407], [1.281, 8.439, 23.218], [5.113, 6.695, 22.743], [4.79, 6.133, 16.208], [6.296, 8.393, 21.103], [6.146, 6.728, 19.094], [7.532, 8.39, 19.41], [8.967, 4.97, 20.941], [4.862, 6.748, 20.698], [1.282, 1.439, 23.217], [7.972, 1.442, 24.748], [8.517, 10.034, 15.062], [9.0, 1.337, 20.542], [10.404, 9.705, 17.245], [2.336, 1.48, 19.485], [2.717, 8.441, 24.749], [8.905, 9.754, 18.631], [7.641, 6.692, 22.939], [2.394, 10.19, 22.932], [10.014, 3.157, 20.596], [6.16, 3.387, 19.045], [6.36, 1.388, 15.968], [10.41, 4.945, 24.694], [10.078, 10.184, 20.639], [10.412, 8.441, 24.689], [9.118, 6.691, 24.322], [5.112, 3.198, 22.743], [10.364, 6.694, 22.733], [7.97, 4.942, 24.751], [3.862, 3.188, 24.327], [9.118, 10.191, 24.319], [6.529, 1.442, 23.227], [10.368, 10.193, 22.733], [3.864, 10.189, 24.324], [3.428, 10.234, 19.152], [4.93, 3.19, 20.598], [3.724, 8.42, 20.89], [2.186, 4.775, 19.369], [3.864, 6.689, 24.327], [6.53, 8.443, 23.226], [4.938, 10.25, 20.621], [8.778, 3.413, 19.005], [5.702, 3.692, 14.572], [7.532, 4.91, 19.421], [8.976, 8.457, 20.872], [7.519, 1.483, 18.61], [9.933, 1.379, 17.394], [4.564, 8.815, 16.676], [8.001, 6.404, 14.898], [8.329, 6.472, 16.536], [1.161, 3.284, 15.365], [7.074, 7.845, 17.145], [3.241, 4.586, 15.02], [2.202, 5.295, 17.306], [9.185, 2.189, 15.047], [6.244, 4.988, 21.092], [7.447, 5.122, 17.241], [0.903, 10.168, 19.018], [3.706, 5.106, 20.66], [1.063, 6.666, 19.095], [5.132, 7.389, 17.351], [8.692, 0.901, 14.044], [2.18, 1.634, 17.334], [1.605, 6.595, 15.178], [5.415, 2.009, 14.655], [8.731, 6.672, 19.04], [1.013, 6.63, 16.794], [9.99, 0.522, 12.873], [1.569, 8.402, 17.295], [0.81, 1.83, 16.282], [0.995, 4.964, 21.053], [0.959, 3.174, 19.189], [10.048, 5.529, 16.724]]}, "run_times": ["melt and quench of 2 cells with the learned potential PET-MAD, 64 runs (173 atoms): 2,351 to 5,609 s each on 4 vCPUs (AMD EPYC, Intel Xeon).", "r²SCAN relaxation, 127 runs (173 atoms): 161 to 933 s each on 16 vCPUs (AMD EPYC, Intel Xeon).", "HSE06 single point, 4 runs (173 atoms): 524 to 1,061 s each on 16 vCPUs (AMD EPYC, Intel Xeon)."]}